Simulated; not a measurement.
{"formula": "TiV3O8", "space_group": "Cc", "property": "Bader charges", "method": {"name": "r²SCAN+U (U = 1.4 eV on Ti and 1 eV on V), with Bader's analysis of the density", "program": "our DFT code", "known_error": "In our tests on over 100 crystals, our DFT code's and VASP's mean charges of an element differed by 0.01 e in the median, and by about 0.3 e at most, in perchlorates, where our DFT code's match a calculation with all the electrons."}, "notes": ["Sites are numbered by element in the order of the structure's list, and are given only where an element's atoms differ by 0.05 e or more.", "A Bader charge is not an oxidation state: in a salt it's usually smaller, and in an alloy it also counts how the atoms share the space.", "Our own script averages the atoms' charges, and gives any maximum of the density on a bond between two like atoms of a non-metal or metalloid to those atoms.", "The remaining notes are on the crystal's structure and ground state.", "r²SCAN+U can choose the wrong magnetic order, or give one to a crystal that really has none.", "A U can give moments to a compound with one d electron that really has none, as it does the metal SrVO₃, and VO₂, whose ions really pair."], "values": {"mean_charges_e": {"Ti": 2.35, "V": 2.21, "O": -1.12}, "charges_of_unlike_sites_e": {"O1": -1.1, "O2": -1.06, "O3": -1.16, "O4": -1.13, "O5": -1.08, "O6": -0.96, "O7": -1.23, "O8": -1.26}, "mean_basin_volumes_Å3": {"Ti": 7.2, "V": 7.1, "O": 13.6}}, "structure": {"cell": {"a": 12.207, "b": 3.712, "c": 12.876, "beta": 107.42}, "sites": [["Ti", "4a", 0, 0.005, 0], ["V", "4a", 0.0869, 0.0465, 0.2916], ["V", "4a", 0.2915, 0.0505, 0.9815], ["V", "4a", 0.3818, 0.0007, 0.2733], ["O", "4a", 0.0519, 0.4941, 0.7898], ["O", "4a", 0.0569, 0.0002, 0.14], ["O", "4a", 0.1335, 0.0014, 0.4539], ["O", "4a", 0.2467, -0.0047, 0.8243], ["O", "4a", 0.3221, 0.497, 0.4901], ["O", "4a", 0.3248, -0.0005, 0.1399], ["O", "4a", 0.4246, 0.4984, 0.8105], ["O", "4a", 0.4531, 0.0036, 0.9672]], "relaxed_in": "r²SCAN+U (U = 1.4 eV on Ti and 1 eV on V)", "starting_structure": "a calculated one from the Alexandria database"}, "ground_state": {"method": "r²SCAN+U", "program": "our DFT code", "energy_above_hull_meV_per_atom": 18, "magnetic_order": "ferromagnetic"}, "run_times": {"this_property": ["Our DFT code, r²SCAN+U single point with Bader charges (24 atoms, 144 k-points, spin-polarised): 73 s on 16 vCPUs (AMD EPYC)."]}}